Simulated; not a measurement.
{"formula": "TlSO3Cl", "space_group": "R-3m", "property": "orbital make-up of the electronic states", "method": {"name": "r²SCAN, with Löwdin's projections of the states", "program": "our DFT code", "known_error": "In our tests on 61 crystals, our DFT code and VASP agreed within 0.05 eV on a centre and 1 point on a share nine times in ten, but another choice of orbitals often changes a share by 10 to 60% of itself, and typically moves a centre by 0.1 eV, or by 0.3 for an early metal's d and 0.7 for a metal's p."}, "notes": ["Our DFT code projects the states on free atoms' orbitals, made orthogonal by Löwdin's method, and our own script averages over energy, so counts and shares are approximate.", "A shell's centre is the mean energy of the middle 80% of its filled states, over all its element's atoms, and its marks are the means around their 10% and 90% points. Its count includes its share of the bonds, so a formally empty shell has one too.", "What a shell has below the lowest energy that is counted, as in the 2s bands of N, O and F, is left out, so its count can be short.", "Energies are from the valence-band top, and states are counted down to −12 eV, or −17 for Tl 6s. A shell may have gaps between its marks, so its centre is a mean and needn't be a level. Weight in a distant band can pull a mark far out, and the centre too.", "The shares of the highest filled and the lowest empty state are means over any states that are degenerate with them. Those within 0.3 eV can differ, since a flatter band nearby can outweigh that state.", "The rest of the states lies in shells that aren't named, such as most elements' outer s, or in no orbital, as between the atoms.", "These states are calculated without spin–orbit coupling, which would split Tl 6p.", "The remaining notes are on the crystal's structure and ground state.", "The gap in r²SCAN is typically 20 to 30% too narrow, by our tests.", "With spin–orbit coupling a gap in r²SCAN is usually too narrow, so it needn't be nearer the real one than the gap without."], "values": {"filled_shells": {"Tl 6s": {"electrons_per_atom": 2.0, "centre_eV": -1.87, "lower_mark_eV": -3.7, "upper_mark_eV": 0.0}, "Tl 6p": {"electrons_per_atom": 0.4, "centre_eV": -3.03, "lower_mark_eV": -7.2, "upper_mark_eV": -1.0}, "S 3p": {"electrons_per_atom": 1.5, "centre_eV": -5.77, "lower_mark_eV": -6.9, "upper_mark_eV": -4.4}, "Cl 3p": {"electrons_per_atom": 5.3, "centre_eV": -1.37, "lower_mark_eV": -4.5, "upper_mark_eV": -0.2}, "O 2p": {"electrons_per_atom": 4.8, "centre_eV": -2.59, "lower_mark_eV": -6.1, "upper_mark_eV": -0.3}}, "shares_within_0.3_eV_of_the_valence_band_top_percent": {"O 2p": 58, "Cl 3p": 28, "Tl 6s": 13, "the rest": 1}, "shares_within_0.3_eV_of_the_conduction_band_bottom_percent": {"Tl 6p": 32, "O 2p": 20, "S 3p": 14, "Cl 3p": 13, "the rest": 22}, "shares_of_the_highest_filled_state_percent": {"Cl 3p": 45, "Tl 6s": 41, "O 2p": 12, "the rest": 1}, "shares_of_the_lowest_empty_state_percent": {"Tl 6p": 33, "O 2p": 20, "S 3p": 11, "Cl 3p": 10, "the rest": 26}}, "structure": {"cell": {"a": 5.913, "c": 22.329}, "sites": [["Tl", "3a", 0, 0, 0], ["Tl", "3b", 0, 0, 0.5], ["S", "6c", 0, 0, 0.2471], ["Cl", "6c", 0, 0, 0.3446], ["O", "18h", 0.138, 0.862, 0.7665]], "relaxed_in": "r²SCAN", "starting_structure": "a calculated one, made by putting other elements into a structure from the Materials Project or the Crystallography Open Database and relaxing it with the learned potential PET-OMat"}, "ground_state": {"method": "r²SCAN", "program": "our DFT code", "energy_above_hull_meV_per_atom": 0, "magnetic_order": "none"}, "notes_on_the_results": {"notes": ["The remaining notes are on the crystal's structure and ground state.", "The crystal's relaxation began in space group R32 with 12 atoms in the primitive cell, and ended within 0.03 Å of the higher symmetry of space group R-3m."]}, "run_times": {"this_property": ["Our DFT code, r²SCAN single point with density of states (12 atoms, 5×5×5 k-mesh, 11×11×11 k-mesh for the density of states): 30 s on 16 vCPUs (Intel Xeon)."]}}